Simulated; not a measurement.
{"formula": "Zr4BiSbAs2", "space_group": "P-6m2", "property": "plasma frequency and Fermi velocity", "method": {"name": "r²SCAN", "program": "The DFT code and BoltzTraP2 26.3.1", "known_error": "In our tests on 28 metals, its plasma frequencies missed the measured ones by 13% in the median and were mostly too high, most of all in the magnets Fe and FeSn, at 1.7 and 2.6 times the measured."}, "notes": ["BoltzTraP2 interpolated the bands from 1600 irreducible k-points. The sums over the Fermi surface are at 300 K, without spin–orbit coupling. The plasma frequency is Drude's, unscreened. All electrons are taken to have one mean free path λ, which isn't calculated. Correlations that make electrons heavier are left out."], "structure": {"cell": {"a": 3.95, "c": 13.48}, "sites": [["Zr", "2g", 0, 0, 0.3591], ["Zr", "2h", "1/3", "2/3", 0.1481], ["Bi", "1a", 0, 0, 0], ["Sb", "1d", "1/3", "2/3", 0.5], ["As", "2i", "2/3", "1/3", 0.2529]], "relaxed_in": "r²SCAN", "starting_structure": "a calculated one from the Open Quantum Materials Database"}, "values": {"plasma_frequency_eV": 2.34, "rms_fermi_velocity_1e5_m_per_s": 4.1, "resistivity_times_mean_free_path_1e-16_ohm_m2": 40.7, "lowest_plasma_frequency_eV": 1.98, "highest_plasma_frequency_eV": 2.5, "resistivity_times_mean_free_path_along_best_axis_1e-16_ohm_m2": 35.6, "resistivity_times_mean_free_path_along_worst_axis_1e-16_ohm_m2": 56.8}, "ground_state": {"method": "r²SCAN", "program": "dft", "energy_above_hull_meV_per_atom": 0, "magnetic_order": "none"}, "notes_on_the_results": {"notes": ["The plasma frequency is 2.50 eV in the ab plane and 1.98 along c, with a root mean square of 2.34. On their own k-mesh, these sums have 0.28 states per eV and atom at the Fermi level.", "The resistivity times λ is 35.6 × 10⁻¹⁶ Ω m² in the ab plane and 56.8 along c, with a harmonic mean of 40.7."]}, "run_times": {"this_property": ["r²SCAN single point with band energies, 2 runs (8 atoms, 300 k-points): 29 s (bands at 57 k-points) and 38 s (bands at 99 k-points) on 4 vCPUs (AMD EPYC).", "r²SCAN single point with band energies, 7 runs (8 atoms, 300 k-points): from 16 s (bands at 224 k-points) to 64 s (bands at 1,600 k-points) on 16 vCPUs (AMD EPYC), summing to 3.2 min.", "BoltzTraP2, band interpolation and Boltzmann transport, 5 runs (8 atoms, 8 bands): from 3 s (57 irreducible k-points) to 21 s (1,600 irreducible k-points) on 4 vCPUs (Intel Xeon), summing to 37 s.", "Together these used 59 vCPU-minutes."]}}